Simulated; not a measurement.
{"formula": "La3CoGa", "space_group": "C2/m", "property": "Bader charges", "method": {"name": "r²SCAN, with Bader's analysis of the density", "program": "our DFT code", "known_error": "In our tests on over 100 crystals, our DFT code's and VASP's mean charges of an element differed by 0.01 e in the median, and by about 0.3 e at most, in perchlorates, where our DFT code's match a calculation with all the electrons."}, "notes": ["Sites are numbered by element in the order of the structure's list, and are given only where an element's atoms differ by 0.05 e or more.", "A Bader charge is not an oxidation state: in a salt it's usually smaller, and in an alloy it also counts how the atoms share the space.", "Our own script averages the atoms' charges, and gives any maximum of the density on a bond between two like atoms of a non-metal or metalloid to those atoms.", "Electrons between the atoms, as in an electride, count as an atom's unless the density has a maximum there.", "The remaining notes are on the crystal's structure and ground state.", "r²SCAN puts the magnetic metals Cr, Fe and Co too low in energy beside many of their compounds, so one that has been made can seem unstable, most of all where that element is among its competing phases."], "values": {"mean_charges_e": {"La": 0.88, "Co": -1.3, "Ga": -1.35}, "charges_of_unlike_sites_e": {"La1": 0.82, "La2": 0.88, "La3": 0.95}, "mean_basin_volumes_Å3": {"La": 27.4, "Co": 22.4, "Ga": 30.5}}, "structure": {"cell": {"a": 11.387, "b": 5.266, "c": 9.781, "beta": 112.81}, "sites": [["La", "4i", 0.1168, 0, 0.2586], ["La", "4i", 0.1521, 0, 0.6345], ["La", "4i", 0.3738, 0, 0.0744], ["Co", "4i", 0.0842, 0, 0.9362], ["Ga", "4i", 0.4224, 0, 0.5679]], "relaxed_in": "r²SCAN", "starting_structure": "a calculated one from the Alexandria database"}, "ground_state": {"method": "r²SCAN", "program": "our DFT code", "energy_above_hull_meV_per_atom": 79, "magnetic_order": "none"}, "run_times": {"this_property": ["Our DFT code, r²SCAN single point with Bader charges (10 atoms, 375 k-points): 25 s on 16 vCPUs (AMD EPYC)."]}}